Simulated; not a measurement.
{"film": "amorphous ZnSnO₃", "guest": "Ru", "charge": "+4", "method": "Plane-wave PAW DFT in our DFT code, at Γ, in fixed periodic cells with one added atom of the guest. Many starts were proposed by a learned potential, and r²SCAN found every structure here, with a cutoff of 330 eV, coarse grids and a held total spin. Energies are single points at those structures, with a free spin and the program's search for lower electronic states, in r²SCAN, r²SCAN+rVV10 and PBEsol at 570 eV, and in HSE06 and DD-PBE0 at 510 eV. (The cutoffs are smooth, and the program's warnings quote their upper ends, 10% higher.) Another method may prefer another site, spin or path than r²SCAN's. DD-PBE0 is PBE0 with 1/ε∞ of exact exchange, here 0.24. A full shell with a wide gap was tested for a magnetic state only in r²SCAN. There is no spin–orbit coupling, and no thermal or zero-point term. A cell's highest filled and lowest empty Kohn–Sham levels are given where they lie at the guest, shifted for its images, which can put them outside the gap.", "cells": "The film is modelled by 6 periodic cells, with no surface, which were chosen from 8 for a low energy and a wide gap. First the learned potential PET-MAD-S 1.6 quenched them from the melt at a median rate of about 60 K/ps, with springs to keep hot anions from pairing. r²SCAN, in an earlier build of our DFT code, then aged each by keeping whichever of over 100 local disturbances lowered it, and r²SCAN+rVV10 relaxed it to zero stress. This record uses 2 of them.", "check_against_measurements": "This film and charge haven't been checked. In the method's main check, which it missed, singly charged ions' barriers in SiO₂ and As₂Se₃ were about a quarter too low. Six looser comparisons were from 56% too low to 31% too high, and four disputed or doubtful measurements were missed by factors of 2 to 9.", "known_errors": "Cells' barriers scatter by a median 21% of their mean. A missed chain leaves a barrier too high, and a missed site too low. Searched twice as hard from another seed, 11 barriers under 2.8 eV moved by a mean of 7% (37% at worst). Higher ones are usually too high: 11 moved by a mean of 12% (39% at worst), mostly downwards. The RPA, at r²SCAN's structures, differed from 113 full shells' barriers by a mean of 4%, and VASP's r²SCAN from 14 barriers by 1%. In cells four times as large, 9 barriers at charge +1 moved by a mean of 1.4%, and 3 other saddles weren't found again. Real films have rarer and deeper traps, and other defects, than a few small cells do.", "film_alone": {"atoms_in_a_cell": {"O": 63, "Sn": 21, "Zn": 21}, "density_g_per_cm3": 6.42, "r²SCAN_permittivity_at_Γ_as_a_median_of_three_cells": {"static": 15.03, "optical": 4.12}, "gap_at_Γ_eV": {"r²SCAN": 1.27, "r²SCAN+rVV10": 1.23, "PBEsol": 0.72, "HSE06": 2.41, "DD-PBE0": 3.04}}, "definitions": "A cell's barrier is the highest top on the lowest chain of hops found that takes the guest from its lowest site to a site at least 10 Å away, and counts from the lowest site. The search, in r²SCAN, pulled the guest from the low sites in many directions, ran elastic bands between some of them, converged the saddles that mattered, and relaxed to both sides of each. The other methods were run only at the first site and r²SCAN's one or two highest tops, so they can miss their own highest. It's that atom's own barrier, with no field and no other defect. The charge is the whole cell's, and the barrier has no correction for its images. The film's strain energy is that of its atoms as they stand, with the guest taken away, over the untouched film. Its lasting change compares the last site with the first, each emptied and relaxed. Two of the film's atoms count as bonded up to 0.33 Å over their covalent radii's sum, unless both are Si, Ge, B or P and they share two or more N, O or C neighbours. A bond is listed as broken or made only if their distance also changes by over 0.5 Å, and a metal's contacts with metals, Si or Ge aren't listed.", "this_charge's_mean_energy_over_the_stablest_at_mid-gap_eV": {"r²SCAN": 0.0, "HSE06": 0.0}, "methods_spread_percent_of_r²SCAN's": 2, "methods_agree_on_the_cells'_order": false, "rates": {"about": "log₁₀ of the rate a second of such a move, from each method's mean barrier, with an assumed prefactor of 10¹³ a second, no field, and the film and the charge unchanged. An error of 0.2 eV is 1.5 powers of ten at 400 °C.", "100 °C": {"r²SCAN": -36.8, "r²SCAN+rVV10": -37.0, "PBEsol": -36.0, "HSE06": -36.2, "DD-PBE0": -35.9, "r²SCAN's_slowest_and_fastest_cells": [-37.2, -36.4]}, "400 °C": {"r²SCAN": -14.6, "r²SCAN+rVV10": -14.7, "PBEsol": -14.2, "HSE06": -14.3, "DD-PBE0": -14.1, "r²SCAN's_slowest_and_fastest_cells": [-14.8, -14.4]}}, "by_cell": {"cell 1": {"search": "13 paths that a learned potential proposed, 426 pulls and 18 bands met 344 sites and 56 converged saddles, in 23,635 force calls, of which the last 5,147 gained little or nothing.", "r²SCAN": {"lowest_site": {"film's_bonds_changed": {"broken": {"Zn–O": 4}, "made": {"Zn–O": 2}}, "neighbours_Å": "O 1.88, O 2.00, O 2.02, O 2.04, O 2.05, O 2.06", "guest's_Bader_charge_e": 1.8, "cell's_moment_μB": 2.0, "guest's_Hirshfeld_moment_μB": 1.4, "highest_filled_level": {"over_the_film's_valence_edge_eV": -0.38, "share_on_the_guest": 0.63}, "film's_strain_energy_eV": 7.4, "atoms_within_3.6_Å_of_the_guest_xyz": "O -1.40 0.12 -1.25; O 1.45 0.49 1.29; O 0.27 1.90 -0.63; O 1.56 -0.26 -1.30; O 0.13 -1.90 0.77; O -1.20 0.21 1.67; Zn -2.67 0.18 0.34; Sn 2.33 1.51 -0.34; Zn -1.22 -1.51 -2.25; Sn 1.60 -1.26 2.27; Sn -1.46 -1.91 2.12; O -2.73 -1.71 0.57; Zn -0.76 1.67 -2.87"}, "highest_top": {"distance_from_the_lowest_site_Å": 6.0, "film's_bonds_changed_since_then": {"broken": {"Zn–O": 4, "Sn–O": 4}, "made": {"Zn–O": 7, "Sn–O": 1}}, "neighbours_Å": "O 1.75, O 1.84, O 1.94, O 2.13, Zn 2.62, O 2.70", "guest's_Bader_charge_e": 1.56, "cell's_moment_μB": 2.0, "guest's_Hirshfeld_moment_μB": 1.24, "highest_filled_level": {"over_the_film's_valence_edge_eV": -0.57, "share_on_the_guest": 0.44}, "film's_strain_energy_eV": 8.5, "atoms_within_3.6_Å_of_the_guest_xyz": "O -0.78 -1.51 -0.40; O -0.21 0.84 1.62; O 1.90 -0.36 -0.05; O -1.65 1.15 -0.72; Zn 0.63 -2.00 1.58; Sn -0.40 1.33 -2.27; O 0.43 -0.48 -2.62; Zn -2.06 1.75 1.17; O 1.23 2.32 -1.43; Sn 1.80 -1.72 -1.76; O 1.52 -2.81 0.03; O 1.88 -0.80 2.62; Zn 2.96 1.51 -0.85; Zn -2.42 -2.27 -1.28"}, "hops": [{"top_eV": 1.78, "neighbours_at_the_top_Å": "O 1.79, O 1.93, O 1.96, O 1.97", "next_site_eV": 1.07, "neighbours_there_Å": "O 1.79, O 1.92, O 1.92, O 2.03, O 2.25", "guest_moves_Å": 1.6, "film's_largest_move_Å": 0.9}, {"top_eV": 2.71, "neighbours_at_the_top_Å": "O 1.88, O 1.93, O 1.96, O 2.01, O 2.08", "next_site_eV": 1.28, "neighbours_there_Å": "O 1.87, O 1.89, O 1.96, O 1.98, O 2.23, Zn 2.71", "guest_moves_Å": 1.2, "film's_largest_move_Å": 1.6, "lesser_sites_passed": 3}, {"top_eV": 3.1, "neighbours_at_the_top_Å": "O 1.83, O 2.06, O 2.07, O 2.07, O 2.37, O 2.37, O 2.56", "next_site_eV": 1.03, "neighbours_there_Å": "O 1.85, O 1.99, O 2.03, O 2.06, O 2.08, O 2.10, Zn 2.66", "guest_moves_Å": 3.7, "film's_largest_move_Å": 1.0, "lesser_sites_passed": 3}, {"top_eV": 3.65, "neighbours_at_the_top_Å": "O 1.75, O 1.84, O 1.94, O 2.13, Zn 2.62, O 2.70", "next_site_eV": 2.41, "neighbours_there_Å": "O 1.89, O 1.99, O 1.99, O 2.01, O 2.12, O 2.19", "guest_moves_Å": 2.6, "film's_largest_move_Å": 1.0, "lesser_sites_passed": 5}, {"top_eV": 3.18, "neighbours_at_the_top_Å": "O 1.85, O 1.87, O 1.91, O 2.10, Sn 2.56, O 2.70", "next_site_eV": 1.19, "neighbours_there_Å": "O 1.93, O 1.96, O 1.97, O 1.97, O 2.08, O 2.13", "guest_moves_Å": 1.7, "film's_largest_move_Å": 1.0, "lesser_sites_passed": 3}, {"top_eV": 3.6, "neighbours_at_the_top_Å": "O 1.89, O 1.96, O 1.99, O 2.02, O 2.04, O 2.58", "next_site_eV": 2.08, "neighbours_there_Å": "O 1.95, O 1.95, O 1.96, O 2.02, O 2.06, O 2.08", "guest_moves_Å": 3.0, "film's_largest_move_Å": 1.6, "lesser_sites_passed": 2}], "film's_bonds_changed_at_the_end": {"broken": {"Zn–O": 6, "Sn–O": 3}, "made": {"Zn–O": 7, "Sn–O": 2}}, "lasting_change_in_the_film_eV": 0.0}}, "cell 2": {"search": "8 paths that a learned potential proposed, 609 pulls and 22 bands met 456 sites and 77 converged saddles, in 35,603 force calls, of which the last 8,956 gained little or nothing.", "r²SCAN": {"first_site": {"film's_bonds_changed": {"broken": {"Zn–O": 21, "Sn–O": 7}, "made": {"Sn–O": 7, "Zn–O": 20}}, "neighbours_Å": "O 1.86, O 1.95, O 1.95, O 1.98, O 2.02, O 2.12", "guest's_Bader_charge_e": 2.13, "cell's_moment_μB": 2.0, "guest's_Hirshfeld_moment_μB": 1.95, "film's_strain_energy_eV": 9.16, "atoms_within_3.6_Å_of_the_guest_xyz": "O -1.19 1.37 -0.42; O -0.34 -0.77 -1.76; O -1.36 -1.30 0.51; O 1.44 -1.21 0.61; O 1.47 1.14 -0.81; O -0.38 0.45 2.04; Zn -2.32 -1.12 -1.39; Zn 0.87 -2.33 -1.80; Sn -1.82 -0.99 2.50; Zn -2.97 1.37 0.51; O 2.31 1.59 1.84; Zn 2.81 -0.32 1.97; O 2.37 -1.15 -2.24; Zn 0.81 3.04 -1.45; Zn 1.01 0.29 -3.33; Sn 3.33 0.41 -1.28"}, "highest_top": {"distance_from_the_lowest_site_Å": 2.0, "film's_bonds_changed_since_then": {"broken": {"Zn–O": 6, "Sn–O": 5}, "made": {"Zn–O": 11, "Sn–O": 4}}, "neighbours_Å": "O 1.73, O 1.92, O 1.94, O 2.24, O 2.56", "guest's_Bader_charge_e": 1.71, "cell's_moment_μB": 2.0, "guest's_Hirshfeld_moment_μB": 1.43, "highest_filled_level": {"over_the_film's_valence_edge_eV": -0.12, "share_on_the_guest": 0.62}, "film's_strain_energy_eV": 8.05, "atoms_within_3.6_Å_of_the_guest_xyz": "O 0.11 1.45 -0.93; O -0.63 -0.70 1.68; O -0.96 -1.49 -0.77; O 2.20 0.17 0.42; O 0.26 1.98 1.60; Sn -1.81 -2.21 0.95; O -2.54 1.68 -0.38; Sn 1.98 0.81 2.32; O 1.44 -2.77 -0.66; Zn -1.94 2.18 1.39; Zn 2.76 -1.72 0.29; Zn 1.17 1.50 -2.74; Zn 0.59 3.34 0.04; O 2.83 0.55 -2.13"}, "hops": [{"top_eV": 2.95, "top_is": "the highest point of a pull or a band, as no saddle converged", "neighbours_at_the_top_Å": "O 1.81, O 1.95, O 2.01, O 2.13, O 2.28, Zn 2.63, O 2.67", "next_site_eV": 0.54, "neighbours_there_Å": "O 1.78, O 1.86, O 1.92, O 2.12, O 2.17, O 2.37", "guest_moves_Å": 1.1, "film's_largest_move_Å": 1.3, "lesser_sites_passed": 4}, {"top_eV": 3.51, "top_is": "the highest point of a pull or a band, as no saddle converged", "neighbours_at_the_top_Å": "O 1.72, O 1.97, O 2.11, O 2.20, O 2.58, O 2.58", "next_site_eV": 0.96, "neighbours_there_Å": "O 1.78, O 1.95, O 1.96, O 1.98, O 2.09, O 2.12", "guest_moves_Å": 1.4, "film's_largest_move_Å": 1.3, "lesser_sites_passed": 1}, {"neighbours_at_the_top_Å": "O 1.73, O 1.92, O 1.94, O 2.24, O 2.56", "next_site_eV": 0.88, "neighbours_there_Å": "O 1.70, O 1.85, O 1.88, O 1.96, O 2.12", "guest_moves_Å": 1.1, "film's_largest_move_Å": 1.4, "lesser_sites_passed": 8}, {"top_eV": 3.35, "neighbours_at_the_top_Å": "O 1.76, O 1.93, O 1.98, O 2.05", "next_site_eV": 0.6, "neighbours_there_Å": "O 1.98, O 1.98, O 1.99, O 2.01, O 2.01, O 2.10", "guest_moves_Å": 1.7, "film's_largest_move_Å": 3.0, "lesser_sites_passed": 5}, {"top_eV": 3.68, "top_is": "the highest point of a pull or a band, as no saddle converged", "neighbours_at_the_top_Å": "O 1.78, O 1.84, O 1.97, O 2.05", "next_site_eV": 0.39, "neighbours_there_Å": "O 1.86, O 1.98, O 2.01, O 2.09, O 2.09, O 2.11", "guest_moves_Å": 6.3, "film's_largest_move_Å": 5.2, "lesser_sites_passed": 9}, {"top_eV": 3.63, "top_is": "the highest point of a pull or a band, as no saddle converged", "neighbours_at_the_top_Å": "O 1.93, O 1.94, O 1.95, O 1.95, O 2.15, Zn 2.59", "next_site_eV": 2.3, "neighbours_there_Å": "O 1.74, O 1.79, O 1.90, O 2.07, O 2.15", "guest_moves_Å": 3.3, "film's_largest_move_Å": 1.7, "lesser_sites_passed": 5}], "film's_bonds_changed_at_the_end": {"broken": {"Zn–O": 17, "Sn–O": 4}, "made": {"Zn–O": 21, "Sn–O": 6}}, "lasting_change_in_the_film_eV": -0.29}}}, "doubts": ["Some of these results are doubtful; see the notes after them."], "notes_on_the_results": {"doubts": ["In the single step over the highest top in cell 1, one of the film's atoms moves 1.1 Å, and the guest only 0.3 Å. That may be what frees the guest, or a lower chain may avoid it.", "At the lowest site in cell 2, in r²SCAN, r²SCAN+rVV10, PBEsol, HSE06 and DD-PBE0, an electron lies in the film, away from the guest.", "At the lowest site in cell 2, the program questions the state or energy in HSE06 and DD-PBE0 (gap_may_close)."]}, "run_times": ["further relaxations at one charge, in r²SCAN at the searches' cutoff, in our DFT code, 2 runs (106 atoms): 180 to 235 s each on one H100.", "a stretch of the search for hops, in r²SCAN at the searches' cutoff, in our DFT code, 7 runs (106 atoms): 707 to 3,964 s each on one H100.", "searches for saddles and their ends with a learned potential, and not DFT, 4 runs (106 atoms): 801 to 1,025 s each on one shared H100.", "saddles from proposed paths, in r²SCAN at the searches' cutoff, in our DFT code, 2 runs (106 atoms): 536 to 799 s each on one H100.", "bands that could complete a lower chain, in r²SCAN at the searches' cutoff, in our DFT code, 2 runs (106 atoms): 98 to 147 s each on one H100.", "single points in r²SCAN, with the search for lower states, in our DFT code, 8 runs (105 to 106 atoms): 66 to 924 s each on 8 vCPUs (AMD EPYC 9755).", "single points in r²SCAN, then r²SCAN+rVV10, then PBEsol, with the search for lower states, in our DFT code, 6 runs (106 atoms): 221 to 654 s each on 8 vCPUs (AMD EPYC 9755).", "single points in HSE06, then DD-PBE0, with the search for lower states, in our DFT code, 6 runs (106 atoms): 40 to 55 s each on one H100.", "relaxations of the film with the guest taken out, in r²SCAN at the searches' cutoff, in our DFT code, 2 runs (105 atoms): 341 to 728 s each on 4 vCPUs (AMD EPYC 9755)."]}